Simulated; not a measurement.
{"formula": "TiCr2AlC2", "space_group": "P6_3/mmc", "property": "vacancy", "of": {"defect": "Al vacancy", "charge": 0}, "method": {"name": "r²SCAN supercell, relaxed in a fixed cell", "program": "dft", "known_error": "In 25 pure metals the vacancy's energy was 0.3 eV from the measured one on average and up to 1.1 eV off; no alloy or metallic compound was checked, and of magnetic compounds only two oxides, whose O vacancies were 0.3 and 0.9 eV too high."}, "notes": ["It is in an antiferromagnetic supercell of 192 atoms that repeats every 11.7 Å.", "In the compound the chemical potential of Al is at most its element's, and wherever it is lower, the vacancy costs less by as much.", "The remaining notes are on the crystal's structure and ground state.", "r²SCAN can give a metal moments that are too large, or that the real one lacks, and can choose the wrong order."], "caution": "The crystal's structure or ground state is in some doubt; see the notes after the results.", "structure": {"cell": {"a": 2.937, "c": 17.887}, "sites": [["Ti", "2a", 0, 0, 0], ["Cr", "4f", "1/3", "2/3", 0.1316], ["Al", "2b", 0, 0, 0.25], ["C", "4f", "1/3", "2/3", 0.5737]], "relaxed_in": "r²SCAN", "starting_structure": "a calculated one from the Materials Cloud three-dimensional crystals database, as copied in the data set Massive Atomic Diversity"}, "values": {"formation_energy_with_its_atom_put_in_its_element_eV": 2.69, "the_same_with_no_atom_moved_eV": 2.85, "element_as": "fcc Al (space group Fm-3m)", "change_of_net_moment_muB": 0.7}, "ground_state": {"method": "r²SCAN", "program": "dft", "energy_above_hull_meV_per_atom": 0, "magnetic_order": "antiferromagnetic"}, "notes_on_the_results": {"notes": ["Relaxing moves the nearest atoms: 6 Cr by 0.04 Å outwards; 6 Al by 0.06 Å inwards on average.", "A learned potential (PET-OMat) gave DFT its first guess, and found no other low minimum by pushing the atoms around this vacancy.", "The remaining notes are on the crystal's structure and ground state.", "A non-collinear magnetic order, of which none was calculated, is likely to be lower.", "In its magnetic order, a distortion shifts atoms by up to 0.01 Å, which is averaged out in the structure that is given."]}, "run_times": {"this_property": ["Choice of a supercell: 2 s on 16 vCPUs (Intel Xeon).", "The learned potential PET-OMat, relaxations of a supercell with a vacancy (191 atoms, 1 defect position): 74 s on 16 vCPUs (AMD EPYC).", "r²SCAN relaxation in a fixed cell, 2 runs (12 k-points, spin-polarised, 4 steps): 4.4 min (192 atoms) and 12 min (191 atoms) on 16 vCPUs.", "r²SCAN single point, 3 runs (spin-polarised): from 29 s (48 atoms, 48 k-points) to 3.3 min (191 atoms, 12 k-points) on 16 vCPUs, summing to 4.7 min.", "r²SCAN single point (191 atoms, 90 k-points, spin-polarised): 30 min on 32 vCPUs (Intel Xeon).", "Together these used 22 vCPU-hours.", "Its runs, timed or not, include those on the perfect crystal, but not any shared ones behind its element's energy."]}}